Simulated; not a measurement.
{"formula": "LiBaEuO3", "space_group": "Cmcm", "property": "orbital make-up of the electronic states", "method": {"name": "r²SCAN, with Löwdin's projections of the states", "program": "our DFT code", "known_error": "In our tests on 61 crystals, our DFT code and VASP agreed within 0.05 eV on a centre and 1 point on a share nine times in ten, but another choice of orbitals often changes a share by 10 to 60% of itself, and typically moves a centre by 0.1 eV, or by 0.3 for an early metal's d and 0.7 for a metal's p."}, "notes": ["Our DFT code projects the states on free atoms' orbitals, made orthogonal by Löwdin's method, and our own script averages over energy, so counts and shares are approximate.", "A shell's centre is the mean energy of the middle 80% of its filled states, over all its element's atoms, and its marks are the means around their 10% and 90% points. Its count includes its share of the bonds, so a formally empty shell has one too.", "What a shell has below the lowest energy that is counted, as in the 2s bands of N, O and F, is left out, so its count can be short.", "Energies are from the valence-band top, and states are counted down to −12 eV, or −17 for Ba 5p. A shell may have gaps between its marks, so its centre is a mean and needn't be a level. Weight in a distant band can pull a mark far out, and the centre too.", "The shares of the highest filled and the lowest empty state are means over any states that are degenerate with them. Those within 0.3 eV can differ, since a flatter band nearby can outweigh that state.", "The rest of the states lies in shells that aren't named, such as most elements' outer s, or in no orbital, as between the atoms. Most metals' empty p shells aren't projected on, so their neighbours' counts and shares take in part of that weight.", "The empty d shell of Ba is projected on for the shares, and not for the counts.", "The d shells of Ba and Eu are wide enough to take in part of the neighbours' states, so their weight in the filled states can be too high.", "These states are calculated without spin–orbit coupling, which would split Ba 5p and Eu 4f.", "The remaining notes are on the crystal's structure and ground state.", "r²SCAN puts Eu's filled 4f levels too high, which narrows the gap of a compound of divalent Eu or closes it, and its volume can be 5% too small. It also binds trivalent Eu too weakly, by about 0.6 eV for each Eu atom beyond its usual error, in our test against measurement.", "Beside the open 4f shell of trivalent Ce, Eu or Yb, the gap in r²SCAN usually opens at the 4f levels, and was 4 to 8 times too narrow in our tests on five oxides.", "r²SCAN can choose the wrong magnetic order, or give one to a crystal that really has none."], "caution": "The crystal's structure or ground state is in some doubt; see the notes after the results.", "structure": {"cell": {"a": 3.552, "b": 11.474, "c": 8.964}, "sites": [["Li", "4c", 0, 0.4708, 0.25], ["Ba", "4c", 0, 0.744, 0.25], ["Eu", "4a", 0, 0, 0], ["O", "4c", 0, 0.0593, 0.25], ["O", "8f", 0, 0.3801, 0.0737]], "relaxed_in": "r²SCAN", "starting_structure": "a guess, made by putting other elements into another crystal's structure, and relaxing or resizing it with learned potentials"}, "values": {"filled_shells": {"Ba 5p": {"electrons_per_atom": 5.9, "centre_eV": -11.92, "lower_mark_eV": -12.4, "upper_mark_eV": -11.3}, "Eu 5d": {"electrons_per_atom": 1.3, "centre_eV": -2.77, "lower_mark_eV": -3.9, "upper_mark_eV": -1.9}, "Eu 4f": {"electrons_per_atom": 6.2, "centre_eV": -1.07, "lower_mark_eV": -2.1, "upper_mark_eV": -0.4}, "O 2p": {"electrons_per_atom": 5.1, "centre_eV": -2.25, "lower_mark_eV": -3.2, "upper_mark_eV": -1.3}}, "shares_within_0.3_eV_of_the_valence_band_top_percent": {"Eu 4f": 63, "O 2p": 32, "Ba 5d": 1, "Eu 5d": 1, "the rest": 2}, "shares_within_0.3_eV_of_the_conduction_band_bottom_percent": {"Eu 4f": 82, "O 2p": 15, "Ba 5d": 1, "the rest": 2}, "shares_of_the_highest_filled_state_percent": {"Eu 4f": 54, "O 2p": 43, "the rest": 2}, "shares_of_the_lowest_empty_state_percent": {"Eu 4f": 88, "O 2p": 8, "Ba 5d": 3, "the rest": 1}, "other_spins_edge_below_the_valence_band_top_eV": 1.17, "other_spins_edge_above_the_conduction_band_bottom_eV": 2.33, "top_and_bottom_have_opposite_spins": false}, "ground_state": {"method": "r²SCAN", "program": "our DFT code", "energy_above_hull_meV_per_atom": 0, "magnetic_order": "ferromagnetic", "kind_of_order_is_decided_in_this_method": false}, "notes_on_the_results": {"notes": ["The highest energy at which Ba 5p holds most of the states is −11.29 eV, and the next band begins 7.55 eV above that.", "The remaining notes are on the crystal's structure and ground state.", "Its Eu has a moment of about 6 μB, which marks it as trivalent, or nearly so. The real trivalent ion has no moment in its ground state, since its orbital moment, which is left out here, cancels its spin. r²SCAN also puts its one empty majority-spin 4f level at or just above the Fermi level, which closes any real gap or makes it far too narrow.", "The magnetic order is undecided, since the lowest states are too close to rank with confidence."]}, "run_times": {"this_property": ["Our DFT code, r²SCAN single point with density of states, 2 runs (12 atoms, 324 k-points, 1,792-point k-mesh for the density of states, spin-polarised): 71 to 92 s each on 16 vCPUs (Intel Xeon).", "Of these, the runs added for the analysis of the shells (methods run: r²SCAN) used 25 vCPU-minutes.", "Of these, the runs added for the analysis of the band edges (methods run: r²SCAN) used 19 vCPU-minutes.", "A calculation may also rest on runs that weren't added for it."]}}